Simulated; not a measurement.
{"formula": "AgZnPS4", "space_group": "Pna2_1", "property": "point defect", "of": {"defect": "Zn vacancy"}, "method": {"name": "r²SCAN supercell at one k-point, searched from several starting structures in PBEsol, corrected for its size, and set against HSE06's band edges", "program": "VASP 6.6.1, with our DFT code for the band edges and the permittivity, and pydefect 0.10.1 for the correction", "known_error": "This sort of defect wasn't checked systematically, but donors' levels deeper than 0.1 eV were 0.4 eV from measured ones on average, and anion vacancies' 0.6 eV, and localised holes were up to 0.8 eV too deep; formation energies were 0.5 eV off for Schottky and Frenkel pairs, nearly all in halides, and a like calculation of neutral oxygen vacancies was 0.8 eV off."}, "notes": ["Charges from +4 to −2 were calculated, in a supercell of 56 atoms whose images lie 9.8 Å apart. There, at one mean-value k-point, away from Γ, VASP relaxed 52 defect structures with PBEsol, and then, with r²SCAN, the best at each charge that the defect held. A relaxation stops, often at its first step in the second functional, once it is predicted to gain under 4 meV more in the first or 8 meV in the second, and that gain is counted. One that runs out of steps may have up to 50 meV left. The size correction (after Kumagai and Oba) uses a static permittivity of 8.4 to 8.7 by axis.", "The remaining notes are on the crystal's structure and ground state.", "r²SCAN puts Cu's and Ag's filled d levels too high, so such a compound's gap is typically 0.6 to 1.1 eV too narrow, and can close."], "caution": "Some of these results are doubtful; see the notes after them.", "values": {"host_band_gap_eV": 3.4, "stable_charges": [0, -1, -2], "further_charges_may_be_stable": true, "transition_levels": [{"charges": "0/-1", "above_valence_band_eV": 1.07, "below_conduction_band_eV": 2.33}, {"charges": "-1/-2", "above_valence_band_eV": 1.11, "below_conduction_band_eV": 2.29, "kind": "hole localised at the defect"}], "formation_energy_with_fermi_level_at_valence_band_top_eV": {"0": 1.14, "-1": 2.21, "-2": 3.32}, "formation_energy_with_fermi_level_in_mid_gap_eV": -0.08, "growth_for_these_energies": {"favours_the_defect": "most", "chemical_potentials_from_elements_at_0_K_eV": {"Zn": -2.06}, "in_equilibrium_with": ["elemental S", "solid P₂S₇ from the Materials Project", "solid Ag₄P₂S₇ from the Materials Project"]}, "opposite_growth": {"chemical_potentials_from_elements_at_0_K_eV": {"Zn": -1.65}, "in_equilibrium_with": ["solid ZnS from the Materials Project", "solid Ag₂ZnP₂S₆ from the Materials Project"], "adds_to_formation_energy_eV": 0.41}, "unpaired_electrons": {"0": 0, "-1": 1, "-2": 0}, "capture_of_a_carrier": {"charge_before": -1, "captures": "electron", "zero_phonon_line_eV": 2.28, "relaxation_energy_eV": 0.66, "mean_phonon_energy_meV": 42, "huang_rhys_factor": 15.6, "classical_barrier_to_nonradiative_capture_eV": 1.01, "emission_peak_if_radiative_eV": 1.63, "emission_width_at_300_K_eV": 0.48}}, "structure": {"cell": {"a": 12.589, "b": 7.609, "c": 6.117}, "sites": [["Ag", "4a", 0.0731, 0.2195, 0], ["Zn", "4a", 0.1589, 0.4846, 0.4966], ["P", "4a", 0.0952, 0.7314, 0.9945], ["S", "4a", 0.0624, 0.2326, 0.4133], ["S", "4a", 0.113, 0.7482, 0.3295], ["S", "4a", 0.168, 0.9465, 0.8549], ["S", "4a", 0.1696, 0.5099, 0.881]], "relaxed_in": "r²SCAN", "starting_structure": "a measured one from the Crystallography Open Database"}, "ground_state": {"method": "r²SCAN", "program": "our DFT code", "energy_above_hull_meV_per_atom": 0, "magnetic_order": "none"}, "notes_on_the_results": {"notes": ["Aligned by the mean electrostatic potential, HSE06's valence-band top lies 0.48 eV below r²SCAN's, and its conduction-band bottom 0.27 eV above r²SCAN's, whose gap is 2.64 eV with the supercell's settings. Unless it is said below, a deep level stays put while those edges move, so its depth changes by that edge's shift.", "At the level (−1/−2) the hole is localised on a pair of S that were 3.75 Å apart. Its energy is taken from the orbital that it empties, in the distorted cell with that orbital filled, since r²SCAN would spread it out, and moves with the valence-band top from r²SCAN to HSE06.", "At a charge of −2, its 4 nearest S (at first 2.32 to 2.36 Å away) move about 0.05 Å inwards. At a charge of 0, one S atom nearby moves 1.0 Å towards the site, and then has 1 S at 2.06 Å and 1 P at 2.25 Å, while 2 other S atoms move 0.6 to 1.0 Å towards the site. At a charge of −1 the defect has the localised hole. It is shared by two S, which close from 3.75 to 3.04 Å and hold 37% and 35% of its orbital.", "At a charge of −1 the defect can capture an electron from the conduction-band bottom, which frees 2.28 eV. The atoms then move, by 4.6 amu^½ Å in mass-weighted distance, and give 0.66 eV to phonons, so the emission peaks at 1.63 eV. Of that relaxation, 0.12 eV is the correction for the cell's size, mostly for the ions' polarisation beyond it. The motion and its forces are only those within the cell. By the forces that set off that motion, the phonons' mean energy is 42 meV, and so the Huang–Rhys factor is 16. That makes the band 0.39 eV wide at half its height in the cold, and 0.48 eV at 300 K. The two states' parabolas cross 1.0 eV up, which is the classical barrier to capture without light. Any error in HSE06's gap passes into these energies. Stiff modes rule the phonons' mean energy, so the Huang–Rhys factor is a lower bound. The electron is taken from its band's edge, though by this method it first traps itself in this crystal, by 0.32 eV, which would lower the zero-phonon line by as much. In our tests in GaN, this method's emission peaks were 0.15 to 0.9 eV too low.", "At a charge of 0 or above, the vacancy's holes can bond the anions around it in many ways. So further starting structures brought those anions together, or moved one towards the empty site. The most promising new structures, if any, were also relaxed in r²SCAN, and count where it finds them clearly lower. A still lower one isn't ruled out. At a charge of +2, r²SCAN's own state would be stable. It is left out, since this method can't put a further hole's energy on the same footing as the trapped first one's, so the defect may well turn positive.", "These further numbers aren't settled. A state at a charge of +2 isn't counted, since this method can't put a further, loosely held hole on the same footing as the trapped first one. If it is counted, then by r²SCAN's own states, at +4, +3, +2, +1, 0, −1 and −2, without the trapped one, (+2/0) lies 0.21 eV above the valence-band top.", "With the Fermi level at the conduction-band bottom, Ag on Zn's site and a distant vacancy of Ag together cost 1.0 eV less, so there this vacancy may turn into such a pair.", "With the Fermi level less than 1.74 eV below the conduction-band bottom its energy is below zero, so it would form until it had pushed the Fermi level back.", "The charge −1 is stable by only 0.02 eV, which is within this method's error, so it may not be stable at all. Only the nearest neighbours are listed, so longer bonds may be left out. HSE06 often makes so wide a gap too narrow, by a few tenths of an eV or, in the widest, by over 2 eV, so levels may lie further from one edge or both than is given, and one just inside the true gap may be missed. The edges' error also passes into the formation energies of charged states, and of those with a shallow or localised carrier."]}, "run_times": {"this_property": ["Our DFT code, r²SCAN single point (28 atoms, 18 k-points): 26 s on 4 vCPUs (AMD EPYC).", "Our DFT code, HSE06 single point with band energies (28 atoms, 18 k-points, bands at 5 k-points): 3.5 min on 32 vCPUs (AMD EPYC).", "Our DFT code, r²SCAN single point with band energies (28 atoms, 32 k-points, bands at 4 k-points): 37 s on 4 vCPUs (AMD EPYC).", "Our DFT code, r²SCAN DFPT Γ-point phonons, permittivity and Born charges with their ground state (28 atoms, 36 k-points, further k-points of its own for the field's response): 5.1 min on 16 vCPUs (AMD EPYC).", "pydefect, finite-size charge corrections, 55 runs: 2 to 4 s each on 4 vCPUs, summing to 2.4 min.", "Its runs, timed or not, include those on the perfect crystal, and any on an element, but not those behind its hull of competing phases."]}}